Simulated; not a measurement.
{"material": "rutile TiO₂ with 2 La for Ti and 1 O vacancy in 8 formula units, in the lowest arrangement found, as a (110) film clamped to the lattice of SnO₂", "wanted": "its permittivity, soft modes and gap, as a capacitor's dielectric", "series": ["rutile TiO₂ with 2 M for Ti and 1 O vacancy in 8 formula units, in the lowest arrangement found, as a (110) film clamped to the lattice of SnO₂: M changes", "rutile TiO₂ with 2 La for Ti and 1 O vacancy in 8 formula units, in the lowest arrangement found, as a (110) film clamped to the lattice of an electrode: the electrode changes", "rutile TiO₂ with 2 La for Ti and 1 O vacancy in 8 formula units, in the lowest arrangement found, as a (hkl) film clamped to the lattice of SnO₂: the film's plane changes"], "method": "Plane-wave PAW DFT in VASP 6.6.1 (a patched build, r10), at 0 K and without spin, in a neutral periodic cell, Ti₆La₂O₁₅. It has a cutoff of 600 eV, mostly the GW potentials, a correction for Pulay stress, and 16 k-points, moved a quarter of a step off Γ. The learned potential PET-MAD relaxed all 16 distinct arrangements of the added and missing atoms, and the film keeps the stress-free cell's. It then searched for distortions from 33 shaken starts, and PBEsol relaxed its lowest minimum. The arrangements had two searches, of which the second and longer favoured symmetric ones, and replaced the first only if PBEsol put it 3 meV per formula unit lower. Each functional relaxed the atoms and the lattice itself, and went on downhill wherever a vibration at Γ was unstable, alone or with a strain, whose stiffness was taken from the learned potential. So only distortions with this cell's period were tried. The film is a bulk cell with no surfaces, which can stretch and shear out of its plane. Its strain is counted from the stress-free cell's lattice in the same functional, with the shear that its dopants' order gives it, and is positive in tension. The electrode gives only its lattice, which is relaxed in that functional without spin. The misfit is between the two crystals' lattices, each averaged to its ideal phase's symmetry. Force constants are by central differences: along all 66 directions in PBEsol, and along the soft and polar ones (28 in r²SCAN+rVV10 and 31 in the LDA) in the others, with PBEsol's between the rest. Optical permittivities and Born charges are by perturbation theory, which VASP doesn't have for meta-GGAs. So each permittivity that is labelled r²SCAN+rVV10 has that functional's structure and forces, but PBEsol's optical part and Born charges on that structure. For fields of 1 MV/cm, the atoms are relaxed at fixed strain under the field's forces on their zero-field Born charges, with the symmetry that the field leaves. Gaps are on a finer mesh through Γ. A hybrid's is for the r²SCAN+rVV10 structure, as PBEsol's gap there plus the hybrid's change from it on a coarse mesh. The dielectric-dependent hybrid is PBE0 with its share of exact exchange set to 1 over PBEsol's mean optical permittivity there.", "definitions": "Permittivities are relative and at fixed strain, for one domain with classical ions at 0 K, and have no part from moving walls, hopping defects or carriers. a, b and c are the conventional axes of the ideal rutile structure, as this cell deforms them. Where it shears them, values along a, b and c are along the three perpendicular directions that lie nearest to them. A mean is a third of the trace. A numerical range is for every force constant being 0.1 eV/Å² stiffer or softer, and a permittivity is given as over a value where a direction that carries a dipole is too flat to resolve. The permittivity between two fields is the change in electric displacement over the change in field, each applied to the relaxed cell. An axis's soft mode is the lowest transverse vibration that gives at least a tenth of the ions' permittivity along it, or else the one that gives most. Where several give about a tenth, a slight change in the forces can change which that is. Even with no strain, a film's plane can split equal vibrations, and so their share. A negative frequency is an imaginary one. A polar distortion is one that allows a polarisation which the ions on their ideal sites wouldn't, and may be only a dopant's off-centring. Shifts are from the nearest ideal sites, less the anions' mean shift. Their polarisation has no part from the electrons, and includes that of the atoms that move around a dopant or vacancy, which isn't ferroelectricity. Space groups hold within 0.012 Å, and coordinations are Hoppe's effective ones. A cell's framework is the bonds of the cations on Ti's sites, up to 1.3 times each one's mean length. The cell counts as its phase while it keeps most of the ideal framework's bonds, gains few others, and keeps roughly its shape, so it may be tilted, distorted, or rebuilt around a dopant.", "known_errors": ["Against measurements, where the first method is judged by marks that were set beforehand. In these checks alone, a cell with any polar distortion counts as having a 1/ε of 0, since none of the measured crystals is ferroelectric.", "1/ε of rutile, anatase, SnO₂ and GeO₂ at room temperature, in r²SCAN+rVV10, PBEsol and the LDA: 7 values are off by a mean 27%, 31% and 21%, or with signs −23%, −31% and −19% (mark 20%). That misses.", "1/ε of rutile, titanates and BaZrO₃ under 50 K, in r²SCAN+rVV10, PBEsol and the LDA: 6 values are off by a mean 32%, 49% and 31%, or with signs −27%, −49% and −2.7% (mark 20%). That misses.", "1/ε between undoped oxides or their axes, in r²SCAN+rVV10, PBEsol and the LDA: 20 changes are off by 23%, 24% and 26% of their mean size (mark 50%); the sign is right in 20, 20 and 20 of 20 (mark 80%). That passes. Scored again afterwards, with each polar cell's own permittivity: 20 changes are off by 24%, 26% and 26% of their mean size; the sign is right in 20, 19 and 20 of 20.", "1/ε with doping or alloying, in rutile, perovskites and MgO, where Al in rutile has only a sign, in r²SCAN+rVV10, PBEsol and the LDA: 7 changes are off by 132%, 122% and 136% of their mean size (mark 50%); the sign is right in 8, 5 and 7 of 10 (mark 80%). That misses. Scored again afterwards, with each polar cell's own permittivity: 7 changes are off by 62%, 72% and 63% of their mean size; the sign is right in 8, 6 and 7 of 10.", "Anatase's soft mode under strain, with no measurement on strained rutile, in r²SCAN+rVV10, PBEsol and the LDA: 3 changes are off by 113%, 121% and 62% of their mean size (mark 50%); the sign is right in 3, 3 and 3 of 3 (mark 100%). That misses.", "SrTiO₃'s permittivity between ±1 MV/cm at room temperature, from a fit that is probably extrapolated, and which of two directions in rutile a field lowers more, in r²SCAN+rVV10, PBEsol and the LDA: 1 value is off by 39%, 54% and 17%, or with signs 39%, 54% and 17% (mark 30%); the sign is right in 1, 1 and 1 of 1 (mark 100%). That misses.", "Undoped oxides' soft modes at room temperature, in r²SCAN+rVV10, PBEsol and the LDA: 11 values are off by a mean 17%, 27% and 15%, or with signs −14%, −27% and −9% (mark 15%). That misses.", "Lattice constants from rutile to RuO₂, IrO₂ and SnO₂, in r²SCAN+rVV10, PBEsol and the LDA: 6 changes are off by 10%, 17% and 16% of their mean size (mark 20%); the sign is right in 6, 6 and 6 of 6 (mark 100%). That passes.", "Undoped oxides' lattice constants at room temperature, in r²SCAN+rVV10, PBEsol and the LDA: 12 values are off by a mean 0.2%, 0.3% and 1.2%, or with signs −0.2%, −0.3% and −1.2% (mark 0.5%). That passes.", "Undoped oxides' optical permittivity, which for the first method is PBEsol's on its structure, in r²SCAN+rVV10, PBEsol and the LDA: 7 values are off by a mean 15%, 16% and 15%, or with signs 15%, 16% and 15% (mark 10%). That misses.", "Undoped oxides' gaps, mostly optical ones, in HSE06, the dielectric-dependent hybrid, r²SCAN+rVV10, PBEsol and the LDA: 18 values are off by a mean 8%, 6%, 29%, 42% and 40%, or with signs −2.6%, 3.0%, −29%, −42% and −40% (mark 10%); 11 changes are off by 38%, 20%, 38%, 48% and 43% of their mean size (mark 50%); the sign is right in 10, 11, 10, 9 and 10 of 11 (mark 80%). That passes.", "Undoped rutile TiO₂ is much too soft here. Its permittivity in r²SCAN+rVV10 is about 270 along a and 440 along c, against a measured 90 and 167 at room temperature, and 115 and 251 at 4 K (Samara and Peercy). So it probably turns polar too readily with strain or dopants. In PBEsol even the stress-free crystal distorts, by its vibration at (½, ½, ¼), which the real one doesn't.", "A ferroelectric cell's permittivity is that of one frozen domain. So a dopant or strain that makes it more polar can lower it here, and yet raise it at room temperature, by bringing the Curie point nearer. No such permittivity has a check against measurements.", "A finer k-mesh moved a soft mode's force constant by up to 0.1 eV/Å² in rutile, anatase and SrTiO₃, which is about 3% of a permittivity of 100, and 30% of one of 1,000. Equivalent axes can differ by as much. Four cases were repeated whole on finer meshes, which moved their gaps by under 1%.", "In the first 63 repeats in Quantum ESPRESSO, with other potentials, PBEsol's 1/ε differed by a median 3%. Soft crystals differed more: KTaO₃'s permittivity was about 330 here and 2,500 there, and BaO's 109 and 75.", "A doped cell is one arrangement, and not an average over them. So the arrangement, and the cell's shape, can decide the sign of a change, and of a trend with the share.", "The learned potential slightly favours polar forms. Of the first 135 cells that were searched again from another seed, two ended lower, by 1 and 4 meV per formula unit. "], "doubts": ["Some of these results are doubtful; see the notes after them."], "static_permittivity_normal_to_the_film": {"r²SCAN+rVV10": 15.9, "PBEsol": 15.2, "LDA": 15.9}, "static_permittivity_along_a_b_c": {"r²SCAN+rVV10": [19.4, 19.3, 36.8], "PBEsol": [18.8, 18.8, 22.1], "LDA": [19.9, 19.7, 41.6]}, "mean_static_permittivity": {"r²SCAN+rVV10": 25.2, "PBEsol": 19.9, "LDA": 27.1}, "principal_static_permittivities": {"r²SCAN+rVV10": [15.7, 22.4, 37.4], "PBEsol": [15.1, 21.3, 23.3], "LDA": [15.3, 23.1, 42.8]}, "optical_permittivity_along_a_b_c": {"PBEsol on the r²SCAN+rVV10 structure": [5.03, 4.93, 5.3], "PBEsol": [4.88, 4.77, 5.12], "LDA": [5.16, 5.02, 5.42]}, "normal to the film": {"static_permittivity's_numerical_range": {"r²SCAN+rVV10": [15.6, 16.3], "PBEsol": [14.9, 15.6], "LDA": [15.5, 16.5]}, "permittivity_between_fields_of_±1_MV_per_cm": {"r²SCAN+rVV10": 16.0, "PBEsol": 15.2, "LDA": 16.1}, "polarisation_gained_in_each_field_uC_per_cm2": {"r²SCAN+rVV10": [1.33, 1.33], "PBEsol": [1.24, 1.26], "LDA": [1.34, 1.34]}, "energy_stored_in_each_field_J_per_cm3": {"r²SCAN+rVV10": [0.66, 0.67], "PBEsol": [0.62, 0.63], "LDA": [0.67, 0.67]}}, "soft_mode_along_a_b_c_per_cm": {"r²SCAN+rVV10": [158, 160, 57], "PBEsol": [141, 151, 67], "LDA": [221, 109, 55]}, "its_share_of_the_ions'_permittivity": {"r²SCAN+rVV10": [0.17, 0.1, 0.14], "PBEsol": [0.08, 0.11, 0.11], "LDA": [0.09, 0.09, 0.26]}, "the_cell's_lowest_and_highest_optical_vibration_per_cm": {"PBEsol": [65, 871]}, "gap_eV": {"r²SCAN+rVV10": 3.23, "PBEsol": 2.78, "LDA": 2.77, "HSE06": 4.48, "dielectric-dependent hybrid": 4.71}, "dielectric-dependent_hybrid's_share_of_exact_exchange": 0.197, "space_group": {"r²SCAN+rVV10": "P1, with a polar distortion", "PBEsol": "P1, with a polar distortion", "LDA": "P1, with a polar distortion"}, "a_b_c_A": {"r²SCAN+rVV10": [4.981, 4.86, 3.23], "PBEsol": [5.074, 4.896, 3.245], "LDA": [4.94, 4.751, 3.222]}, "angles_deg": {"r²SCAN+rVV10": [84.9, 85.3, 75.6], "PBEsol": [86.0, 86.1, 73.5], "LDA": [84.9, 85.3, 76.2]}, "volume_per_formula_unit_A3": {"r²SCAN+rVV10": 37.64, "PBEsol": 38.51, "LDA": 36.51}, "mean_polar_shift_of_Ti_along_a_b_c_A": {"r²SCAN+rVV10": [-0.005, 0.012, 0.05], "PBEsol": [-0.01, 0.017, -0.009], "LDA": [-0.004, 0.025, 0.065]}, "polarisation_of_the_ions'_shifts_by_formal_charges_uC_per_cm2": {"r²SCAN+rVV10": 8.9, "PBEsol": 3.6, "LDA": 11.6}, "as_a_film": {"normal_along_a_b_c": [0.69, 0.72, -0.06], "electrode's_a_c_A": {"r²SCAN+rVV10": [4.747, 3.201], "PBEsol": [4.769, 3.211], "LDA": [4.724, 3.192]}, "strain_of_a_c_that_sets_the_plane_percent": {"r²SCAN+rVV10": [-4.84, 3.64], "PBEsol": [-5.77, 6.65], "LDA": [-4.77, 5.28]}, "mean_stress_in_the_plane_GPa": {"r²SCAN+rVV10": -4.7, "PBEsol": -4.1, "LDA": -3.5}, "energy_over_the_stress-free_cell_meV_per_formula_unit": {"r²SCAN+rVV10": 76.8, "PBEsol": 105.2, "LDA": 81.5}}, "what_explains_them_in_r²SCAN+rVV10": {"by_element": {"Ti": {"mean_bond_A": 1.871, "shortest_bond_A": 1.721, "coordination": 4.6, "largest_shift_A": 0.85, "mean_PBEsol_born_charge_along_a_b_c_e": [4.78, 4.63, 5.21]}, "La": {"mean_bond_A": 2.434, "shortest_bond_A": 2.299, "coordination": 6.2, "largest_shift_A": 0.72, "mean_PBEsol_born_charge_along_a_b_c_e": [4.33, 4.24, 4.75]}, "O": {"largest_shift_A": 0.9, "mean_PBEsol_born_charge_along_a_b_c_e": [-2.49, -2.42, -2.72]}}, "framework's_bonds": {"ideal": 45, "lost": 3, "new": 4}, "cations_on_the_sites_beside_each_anion_vacancy": ["La Ti Ti"], "valence_edge": {"over_the_mean_potential_at_the_oxygen_cores_eV": 122.34, "elements'_shares": {"O": 0.96}}, "conduction_edge": {"over_the_mean_potential_at_the_oxygen_cores_eV": 125.57, "elements'_shares": {"Ti": 0.92, "O": 0.07}}}, "changes": {"from": "rutile TiO₂ with 2 La for Ti and 1 O vacancy in 8 formula units, in the lowest arrangement found, as a (110) film at 0% biaxial strain", "1000 over the static permittivity normal to the film": {"r²SCAN+rVV10": -9.2, "PBEsol": -6.3, "LDA": -11.5, "methods_agree_on_the_sign": "yes"}, "1000 over the mean static permittivity": {"r²SCAN+rVV10": -2.4, "PBEsol": 13.4, "LDA": -6.7, "methods_agree_on_the_sign": "no"}, "the permittivity between fields of ±1 MV/cm normal to the film": {"r²SCAN+rVV10": 2.1, "PBEsol": 1.3, "LDA": 2.7, "methods_agree_on_the_sign": "yes"}, "the gap, in eV": {"r²SCAN+rVV10": 0.16, "PBEsol": 0.13, "LDA": 0.12, "HSE06": 0.16, "dielectric-dependent hybrid": 0.17, "methods_agree_on_the_sign": "yes"}}, "r²SCAN+rVV10_structure": {"cell_A": [[5.592, 5.385, 0.445], [4.295, -4.236, -0.017], [-5.164, -0.82, -6.665]], "fractional_positions": {"Ti": "0.4349 0.8937 0.7885; 0.1332 0.6349 0.2690; 0.8027 0.3411 0.6918; 0.1569 0.2668 0.5249; 0.6312 0.1100 0.2215; 0.5842 0.4825 0.9753", "La": "0.0822 0.9953 0.0408; 0.6392 0.7404 0.4445", "O": "0.3648 0.1819 0.7496; 0.3626 0.5716 0.7542; 0.4001 0.7565 0.5305; 0.1054 0.3610 0.3169; 0.0847 0.9437 0.3268; 0.2388 0.6127 0.1303; 0.9088 0.0934 0.7507; 0.8658 0.6524 0.7360; 0.5550 0.1786 0.4231; 0.9205 0.2712 0.5109; 0.6469 0.4003 0.1925; 0.3578 0.9996 0.9911; 0.7008 0.9968 0.9857; 0.6643 0.7957 0.1900; 0.8042 0.4698 0.9554"}}, "notes_on_the_results": {"doubts": ["The rutile cell ends in another form in PBEsol than in r²SCAN+rVV10 and the LDA, so their values are for different structures, in which some distances differ by about 0.6 Å or more, even at one volume.", "From some starts the learned potential relaxed the rutile cell into another structure, which it put about 50 meV per formula unit lower, so that cell is probably only metastable.", "The rutile cell is partly rebuilt, since in r²SCAN+rVV10 and the LDA its framework has 4 bonds that the ideal phase lacks.", "The rutile cell is partly rebuilt, since in PBEsol its framework has 3 bonds that the ideal phase lacks.", "The rutile cell is at the edge of what counts as that phase, since in PBEsol its bonds or its shape have changed by more than the search itself allowed.", "The functionals differ more than twofold on the polarisation of its ions' shifts, so their static permittivities are for different states.", "The dopants have one of several orientations to the film, the same at every strain. In the stress-free cell, PBEsol's permittivity is 13.9 normal to this plane, and 13.9 to 33.8 over the planes that are equivalent without dopants or distortions.", "Since the film keeps the shear of its dopants' order, lengths in its plane differ by up to 10.1% in r²SCAN+rVV10 from those of an unsheared film on that electrode, whose permittivity could differ by tens of percent."]}, "run_times": ["a search with the learned potential PET-MAD, 3 runs (12 to 23 atoms): 35 to 201 s each on 16 vCPUs (AMD EPYC).", "a search with the learned potential PET-MAD (23 atoms): 146 s on 32 vCPUs (Intel Xeon).", "PBEsol relaxation in VASP, 8 runs (12 to 23 atoms): 206 to 960 s each on 16 vCPUs (AMD EPYC, Intel Xeon).", "PBEsol forces on displaced atoms in VASP, 20 runs (23 atoms): 1,033 to 1,782 s each on 16 vCPUs (AMD EPYC, Intel Xeon).", "r²SCAN+rVV10 relaxation in VASP, 8 runs (12 to 23 atoms): 706 to 1,733 s each on 16 vCPUs (AMD EPYC, Intel Xeon).", "PBEsol permittivity and Born charges by perturbation theory in VASP, 3 runs (23 atoms): 1,537 to 1,846 s each on 16 vCPUs (AMD EPYC, Intel Xeon).", "r²SCAN+rVV10 forces on displaced atoms in VASP, 31 runs (23 atoms): 549 to 1,871 s each on 16 vCPUs (AMD EPYC, Intel Xeon).", "r²SCAN+rVV10 relaxation under constant forces in VASP, 4 runs (23 atoms): 1,003 to 2,008 s each on 16 vCPUs (AMD EPYC).", "r²SCAN+rVV10 levels on a fine mesh in VASP (23 atoms): 785 s on 16 vCPUs (AMD EPYC).", "PBEsol relaxation under constant forces in VASP, 2 runs (23 atoms): 221 to 238 s each on 16 vCPUs (Intel Xeon).", "PBEsol levels on a fine mesh in VASP, 3 runs (23 atoms): 391 to 478 s each on 16 vCPUs (AMD EPYC).", "LDA relaxation in VASP, 4 runs (12 to 23 atoms): 277 to 1,217 s each on 16 vCPUs (AMD EPYC).", "LDA forces on displaced atoms in VASP, 11 runs (23 atoms): 184 to 1,541 s each on 16 vCPUs (AMD EPYC, Intel Xeon).", "LDA permittivity and Born charges by perturbation theory in VASP (23 atoms): 1,783 s on 16 vCPUs (AMD EPYC).", "LDA relaxation under constant forces in VASP, 2 runs (23 atoms): 327 to 410 s each on 16 vCPUs (AMD EPYC).", "LDA levels on a fine mesh in VASP (23 atoms): 351 s on 16 vCPUs (AMD EPYC).", "HSE06 single point in VASP, 2 runs (23 atoms): 655 s each on 32 vCPUs (AMD EPYC).", "dielectric-dependent hybrid single point in VASP (23 atoms): 578 s on 32 vCPUs (AMD EPYC).", "a relaxation with the learned potential PET-MAD, 2 runs (23 atoms): 42 to 70 s each on 8 vCPUs (Intel Xeon)."]}